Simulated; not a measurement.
{"formula": "Fr2HgPo2", "space_group": "C2/m", "property": "electric field gradients and quadrupole couplings", "method": {"name": "r²SCAN+rVV10", "program": "dft", "known_error": "These runs use's own PAW data, which differ from the ground state's."}, "notes": ["The gradients are for atoms at rest. Vzz is the tensor's principal value of largest size. A coupling is the size of eQVzz/h, for the isotope's tabulated quadrupole moment Q (Stone, IAEA, INDC(NDS)-0833, 2021).", "Spin–orbit coupling is left out, which can move the gradients at and beside Hg and Po. In our tests it moved some heavy elements' by next to nothing, and Bi's in Bi₂Se₃ by over half.", "The remaining notes are on the crystal's structure and ground state.", "Nearly all the compounds of Fr and Po from which the hull is built are copies of like elements' compounds, so a missing competing phase is likelier than usual.", "Without spin–orbit coupling, the gap in r²SCAN+rVV10 of a compound of Pb, Bi or Po can be far wider than the real one, as it is in PbTe and Bi₂Te₃.", "With spin–orbit coupling a gap in r²SCAN+rVV10 is usually too narrow, so it needn't be nearer the real one than the gap without."], "structure": {"cell": {"a": 16.672, "b": 6.241, "c": 5.166, "beta": 106.86}, "sites": [["Fr", "4i", 0.3533, 0, 0.118], ["Hg", "2a", 0, 0, 0], ["Po", "4i", 0.1487, 0, 0.3925]], "relaxed_in": "r²SCAN+rVV10", "starting_structure": "a guess, made by putting other elements into another crystal's structure, with its cell estimated from like compounds, by learned potentials and a fit to DFT's volumes"}, "values": {"sites": {"Fr": {"Vzz_1e21_V_per_m2": 21.5, "asymmetry": 0.22}, "Hg": {"Vzz_1e21_V_per_m2": -62.4, "asymmetry": 0.02, "Vzz_axis": "towards a neighbouring Po", "isotope": "201Hg", "quadrupole_coupling_size_MHz": 584, "highest_NQR_line_MHz": 292}, "Po": {"Vzz_1e21_V_per_m2": 117, "asymmetry": 0.12}}}, "ground_state": {"method": "r²SCAN+rVV10", "program": "dft", "energy_above_hull_meV_per_atom": 24, "magnetic_order": "none"}, "notes_on_the_results": {"notes": ["We haven't compared a gradient at Fr, Hg and Po with measurement, so the known error doesn't cover it."]}, "run_times": {"this_property": ["r²SCAN+rVV10 single point with electric field gradients (5 atoms, 168 k-points): 28 s on 4 vCPUs (Intel Xeon)."]}}